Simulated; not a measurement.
{"formula": "C10H11ClO3", "space_group": "Cc", "property": "relaxed structure and formation energy", "method": {"name": "r²SCAN+rVV10", "program": "dft", "known_error": "On molecular and organic crystals with hydrogen in our tests, none with a Hubbard U, it put 14 formation energies 0.1 eV per atom below their measured enthalpies, and made volumes 5% too small, on average. Its competing phases and elements may have used any of our builds. Put on one zero, their energies agreed within 0.13 meV per atom in nine of ten, but about one magnetic run in fifty ended in another state."}, "notes": ["The hull is built from a list of measured and predicted phases of these elements, in the same method. Most of those were relaxed by a learned potential and then loosely by DFT, which in a few left the potential's cell as it was.", "The formation energy leaves out zero-point energy, which matters with so much hydrogen.", "The cohesive energy is relative to free atoms, and not to free molecules.", "An organic compound can lie far above the hull and still keep, since its bonds change only over high barriers.", "The groups are judged by their atoms' distances, and leave out bonds to metals.", "A label such as C1 counts that element's sites, in the structure's order.", "The formation energy is relative to graphite, H₂ molecules, O₂ molecules and Cl₂ molecules.", "Our list of phases has no other structure of this formula, so none was compared.", "In a crystal of molecules, the gap in r²SCAN+rVV10 was typically 35 to 45% narrower than by G₀W₀ in our tests."], "structure": {"cell": {"a": 4.97, "b": 24.25, "c": 7.803, "beta": 105.79}, "sites": [["C", "4a", 0, 0.0791, 0], ["C", "4a", 0.0532, 0.2477, 0.5704], ["C", "4a", 0.0316, 0.1242, 0.1144], ["C", "4a", 0.1351, 0.0794, 0.8649], ["C", "4a", 0.1509, 0.4008, 0.9416], ["C", "4a", 0.1974, 0.1692, 0.0935], ["C", "4a", 0.2538, 0.4169, 0.7834], ["C", "4a", 0.2952, 0.2624, 0.1312], ["C", "4a", 0.3023, 0.1232, 0.8443], ["C", "4a", 0.3353, 0.1681, 0.9598], ["H", "4a", 0.0003, 0.3671, 0.9098], ["H", "4a", 0.1114, 0.2109, 0.5083], ["H", "4a", 0.0783, 0.4253, 0.6671], ["H", "4a", 0.1117, 0.0444, 0.7757], ["H", "4a", 0.1195, 0.2747, 0.0189], ["H", "4a", 0.2272, 0.2608, 0.6815], ["H", "4a", 0.3237, 0.3902, 0.0565], ["H", "4a", 0.331, 0.2936, 0.2352], ["H", "4a", 0.4134, 0.123, 0.7427], ["H", "4a", 0.3877, 0.4534, 0.8143], ["H", "4a", 0.3684, 0.4553, 0.5129], ["O", "4a", 0.2193, 0.2128, 0.2073], ["O", "4a", 0.4118, 0.3708, 0.7511], ["O", "4a", 0.5013, 0.2103, 0.9353], ["Cl", "4a", 0.4755, 0.0411, 0.5038]], "relaxed_in": "r²SCAN+rVV10", "before_relaxation": {"source": "a measured one from the Crystallography Open Database", "space_group": "Cc", "cell": {"a": 5.096, "b": 25.084, "c": 8.022, "beta": 104.64}, "sites": [["C", "4a", 0, 0.0797, 0], ["C", "4a", 0.0169, 0.2506, 0.556], ["C", "4a", 0.024, 0.1237, 0.1085], ["C", "4a", 0.1296, 0.0804, 0.8675], ["C", "4a", 0.1527, 0.4013, 0.9335], ["C", "4a", 0.1766, 0.1679, 0.0842], ["C", "4a", 0.2545, 0.4167, 0.7806], ["C", "4a", 0.2725, 0.2588, 0.122], ["C", "4a", 0.2817, 0.1234, 0.8414], ["C", "4a", 0.3089, 0.1673, 0.9517], ["H", "4a", 0.0288, 0.3715, 0.9041], ["H", "4a", 0.0703, 0.2175, 0.5112], ["H", "4a", 0.1041, 0.4246, 0.6825], ["H", "4a", 0.1133, 0.051, 0.7946], ["H", "4a", 0.1235, 0.2707, 0.0284], ["H", "4a", 0.1659, 0.2624, 0.6498], ["H", "4a", 0.3035, 0.3906, 0.0277], ["H", "4a", 0.3107, 0.2866, 0.209], ["H", "4a", 0.3657, 0.1233, 0.751], ["H", "4a", 0.3699, 0.448, 0.8064], ["H", "4a", 0.3984, 0.4497, 0.5161], ["O", "4a", 0.196, 0.2105, 0.1954], ["O", "4a", 0.4057, 0.3718, 0.7445], ["O", "4a", 0.462, 0.2096, 0.9217], ["Cl", "4a", 0.4826, 0.0432, 0.4975]]}}, "values": {"formation_energy_eV_per_atom": -0.257, "energy_above_hull_meV_per_atom": 250, "cohesive_energy_eV_per_atom": 4.76, "band_gap_eV": 4.18, "gap_is_direct": false, "least_direct_gap_eV": 4.21, "density_g_per_cm3": 1.58, "volume_Å3_per_atom": 9.05, "magnetic_order": "none", "covalent_groups_of_non_metals_per_formula_unit": {"C10H11ClO3": 1}, "dimensions_of_bonding": 0, "is_polar": true, "nearest_neighbours_Å": {"C–H": 1.08, "C–O": 1.36, "C–Cl": 1.79}, "neighbours": {"C1, C4 and C9": "1 H at 1.08 Å and 2 C at 1.38 to 1.40 Å (C–C–C 119 to 121°)", "C2, C7 and C8": "2 H at 1.09 to 1.10 Å (109 to 110° apart), 1 O at 1.43 to 1.44 Å and 1 C at 1.50 to 1.51 Å (O–C–C 106 to 110°)", "C3, C6 and C10": "1 O at 1.36 to 1.37 Å and 2 C at 1.39 to 1.40 Å", "C5": "2 H at 1.09 Å (111° apart), 1 C at 1.51 Å and 1 Cl at 1.79 Å (C–C–Cl 108°)", "H1, H2, H3, H4, H5, H6, H7, H8, H9, H10 and H11": "1 C at 1.08 to 1.10 Å", "O1, O2 and O3": "2 C at 1.36 to 1.44 Å (111 to 117° apart)", "Cl": "1 C at 1.79 Å"}, "lowest_mixture_of_other_formulas": [{"formula": "(H3O)Cl·2H2O", "space_group": "Cc", "share_of_atoms": 0.44, "formation_energy_eV_per_atom": -1.036, "structure_is_from": "the Materials Project"}, {"formula": "C", "share_of_atoms": 0.36}, {"formula": "CH4", "space_group": "I-43m", "share_of_atoms": 0.2, "formation_energy_eV_per_atom": -0.258, "structure_is_from": "the Materials Project"}], "energy_above_that_mixture_meV_per_atom": 250}, "measured": ["Measured at 291 K: a = 5.096 Å, b = 25.084 Å, c = 8.022 Å and β = 104.64° (Kruszynski, Acta Crystallographica C, 2009; COD 2017240). The relaxed volume is 8.8% smaller. In the measured cell, the relaxed fractional coordinates put every atom but H within 0.14 Å of its measured place, and every H within 0.28 Å. A measured place of H is often rough, above all where it was found with X-rays, which hardly see H and put it too near the atom that it is bonded to."], "notes_on_the_results": {"notes": ["DFT reaches this structure both by itself and after a learned potential has taken the relaxation's first steps. No distortion of lower symmetry was looked for, except any that an order of spins or orbitals brings, so the crystal may be unstable against one.", "Its volume ends 9% smaller than in the measured structure from which it began. The calculation leaves out thermal and zero-point expansion.", "The strongest bonds, judged by their lengths, form separate C₁₀H₁₁O₃Cl groups, and the shortest contact between those is H–O at 2.41 Å. Between atoms other than H it is O–O at 2.98 Å.", "No moments survive from a start with parallel spins.", "The band gap is indirect, from a point near k = (0.36, 1, −0.04) to a point near k = (0.5, 0.17, −0.2). At their nearest, the two edges' k-points lie 0.29 Å⁻¹ apart. The least direct gap lies at a point near k = (0.44, 0, −0.04). Here k is in the reciprocal axes of the conventional cell."]}, "run_times": {"relaxation_and_ground_state": ["The learned potential PET-MAD, first guess at the structure, which DFT may not use (50 atoms): 33 s on 4 vCPUs (AMD EPYC).", "r²SCAN+rVV10 single point, 2 runs (50 atoms, 36 k-points, spin-polarised): 24 to 31 s each on 16 vCPUs (Intel Xeon).", "r²SCAN+rVV10 relaxation, 4 runs (50 atoms): from 19 s (15 k-points, 9 steps) to 63 s (36 k-points, 13 steps) on 16 vCPUs (Intel Xeon), summing to 2.7 min.", "r²SCAN+rVV10 single point with band energies, 3 runs (50 atoms, 36 k-points): from 24 s (bands at 17 k-points) to 57 s (bands at 84 k-points) on 16 vCPUs (Intel Xeon), summing to 2.0 min.", "Together these used 93 vCPU-minutes."]}}